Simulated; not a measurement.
{"formula": "SrRh2Ga2", "space_group": "Fddd", "property": "Seebeck coefficient against doping and temperature", "of": {"carriers": "holes"}, "method": {"name": "Boltzmann equation at a constant relaxation time, on r²SCAN's bands with spin–orbit coupling", "program": "The DFT code and BoltzTraP2 26.3.1", "known_error": "In our tests on six undoped semimetals at 300 K, it had the wrong sign in four, and missed the measured coefficients by 9 to 177 μV/K. In later tests with the DFT code on ScAs and WSi₂, whose bands overlap by over 1 eV, it had the right signs, and missed their small coefficients by up to 7 μV/K. In our tests on 18 doped crystals with gaps under 1 eV in r²SCAN, it missed 76 measured coefficients by 24 μV/K in the median, and nine in ten by under 100."}, "notes": ["BoltzTraP2 interpolated the bands from 828 k-points that symmetry leaves distinct, and misses further points near the edges by about 3 meV.", "In an intermetallic compound of a transition metal, HSE06 can make the gap far too wide.", "Each mass is that of one parabolic band with as many holes and the same conductivity or Seebeck coefficient. Those are of the holes alone, and count the undoped crystal's own among them.", "The values without an axis are for grains of all orientations side by side.", "While one sign of carrier conducts, the coefficient depends on how the relaxation time changes with energy, and not on its length. The second set of values has scattering in proportion to the density of states, which in doped crystals missed measurements by more, nearly always falling short, and sometimes had the wrong sign.", "Doping only moves the Fermi level in the static crystal's bands, which is crude at 10²¹ per cm³. Phonon drag and polarons are left out, and whether the crystal can be so doped or so heated isn't calculated."], "caution": "Some of these results are doubtful; see the notes after them.", "values": {"net_doping_per_cm3": [1e+18, 1e+19, 1e+20, 1e+21], "seebeck_coefficient_microvolt_per_K": {"300 K": [-61, 57, 131, 66], "600 K": [-36, -18, 119, 112], "900 K": [-30, -26, 17, 123]}, "seebeck_coefficient_with_scattering_by_density_of_states_microvolt_per_K": {"300 K": [62, 56, -4, -23], "600 K": [30, 30, 21, -7], "900 K": [14, 14, 15, 6]}, "seebeck_coefficient_by_axis_microvolt_per_K": {"a": {"300 K": [58, 168, 142, 58], "600 K": [88, 103, 179, 104], "900 K": [43, 47, 85, 127]}, "b": {"300 K": [-29, 57, 113, 70], "600 K": [-10, 6, 122, 117], "900 K": [14, 18, 56, 134]}, "c": {"300 K": [-111, 19, 133, 69], "600 K": [-95, -78, 83, 114], "900 K": [-78, -74, -31, 114]}}, "conductivity_over_relaxation_time_1e18_per_ohm_m_s": {"300 K": [2.5, 2.8, 13, 81], "600 K": [11, 11, 14, 66], "900 K": [28, 28, 28, 58]}, "conductivity_over_relaxation_time_by_axis_1e18_per_ohm_m_s": {"a": {"300 K": [1.0, 1.4, 13, 71], "600 K": [7.1, 7.3, 12, 58], "900 K": [18, 18, 20, 50]}, "b": {"300 K": [2.4, 2.9, 9.5, 61], "600 K": [8.7, 8.7, 11, 50], "900 K": [19, 19, 20, 44]}, "c": {"300 K": [4.0, 4.1, 15, 110], "600 K": [19, 18, 20, 91], "900 K": [46, 45, 44, 80]}}, "undoped_seebeck_coefficient_microvolt_per_K": {"300 K": -77, "600 K": -38, "900 K": -30}, "undoped_seebeck_coefficient_with_scattering_by_density_of_states_microvolt_per_K": {"300 K": 62, "600 K": 30, "900 K": 14}, "undoped_seebeck_coefficient_by_axis_microvolt_per_K": {"a": {"300 K": 40, "600 K": 86, "900 K": 42}, "b": {"300 K": -42, "600 K": -11, "900 K": 14}, "c": {"300 K": -126, "600 K": -97, "900 K": -78}}, "undoped_conductivity_over_relaxation_time_1e18_per_ohm_m_s": {"300 K": 2.5, "600 K": 11, "900 K": 28}, "undoped_conductivity_over_relaxation_time_by_axis_1e18_per_ohm_m_s": {"a": {"300 K": 0.99, "600 K": 7.1, "900 K": 18}, "b": {"300 K": 2.4, "600 K": 8.7, "900 K": 19}, "c": {"300 K": 4.1, "600 K": 19, "900 K": 46}}, "undoped_carriers_of_each_sign_per_cm3": {"300 K": 6.5e+18, "600 K": 5.5e+19, "900 K": 1.9e+20}, "fermi_level_below_the_valence_band_top_eV": {"300 K": [0.02, 0.04, 0.14, 0.27], "600 K": [0.04, 0.04, 0.09, 0.24], "900 K": [0.04, 0.05, 0.07, 0.2]}, "conductivity_mass_in_electron_masses": {"300 K": [0.14, 0.16, 0.23, 0.35], "600 K": [0.26, 0.27, 0.29, 0.43], "900 K": [0.4, 0.4, 0.41, 0.52]}, "seebeck_mass_in_electron_masses": {"300 K": [0.36, 0.4, 1.1, 2.3], "600 K": [1.2, 1.2, 1.4, 2.1], "900 K": [1.7, 1.7, 1.8, 2.0]}, "highest_power_factor_over_relaxation_time_1e10_W_per_m_K2_s": {"300 K": 40, "600 K": 86, "900 K": 87}, "doping_at_that_power_factor_per_cm3": {"300 K": 5e+20, "600 K": 7e+20, "900 K": 1e+21}, "seebeck_coefficient_at_that_power_factor_microvolt_per_K": {"300 K": 90, "600 K": 129, "900 K": 123}, "with_a_coefficient_of_at_least_100_microvolt_per_K": {"highest_power_factor_over_relaxation_time_1e10_W_per_m_K2_s": {"300 K": 39}, "doping_at_that_power_factor_per_cm3": {"300 K": 4e+20}, "seebeck_coefficient_at_that_power_factor_microvolt_per_K": {"300 K": 100}}, "gap_of_these_bands_eV": 0.02}, "structure": {"origin_choice": 2, "cell": {"a": 5.785, "b": 10.507, "c": 13.393}, "sites": [["Sr", "8a", 0.125, 0.125, 0.125], ["Rh", "16g", 0.125, 0.125, 0.5082], ["Ga", "16f", 0.125, 0.4448, 0.125]], "relaxed_in": "r²SCAN", "starting_structure": "a calculated one from the Materials Project"}, "ground_state": {"method": "r²SCAN", "program": "dft", "energy_above_hull_meV_per_atom": 0, "magnetic_order": "none"}, "notes_on_the_results": {"notes": ["The undoped crystal's own electrons and holes change the coefficient by 10 μV/K or more up to 10¹⁹ per cm³ at 300 K, up to 10²⁰ at 600 K and up to 10²¹ at 900 K, and the second set's often at heavier doping and lower temperature too. Those values, of which some even have their sign reversed, hang on the gap, and on giving electrons and holes the same relaxation time. HSE06 gives these bands a gap of 0.05 eV.", "The bands have a gap of 0.02 eV, against a gap or overlap of under 0.05 eV without spin–orbit coupling. A narrow gap or an overlap can change much with the method, and these results with it.", "Within 0.3 eV of their top, the valence bands have maxima at a point near k = (0.01, 0.13, 0.01) (2 valleys), at a point near k = (0.13, 0.96, 0.99) (2 valleys, 0.10 eV lower), at the zone-boundary point k = (0.5, 0.5, 0.5) (4 valleys, 0.16 eV lower) and at Γ (one valley, 0.25 eV lower). Here k is in the reciprocal axes of the conventional cell. Valleys with a barrier of under 15 meV between them count as one.", "If the real crystal has a gap, even HSE06 may leave it too narrow or closed, since the structure was relaxed without one, which can move the bonds that set it.", "The undoped values hang on the gap, and the coefficient above all on the assumption that electrons and holes have the same relaxation time. At 300, 600 and 900 K the two sets disagree even in its sign, so the bands alone don't settle it.", "The highest power factor is sought among the dopings of 10¹⁷ to 10²¹ per cm³ that give the coefficient the carriers' own sign, and leave the Fermi level within 0.5 eV of the gap. At 900 K it is still rising at one of those limits. At 300 K its coefficient is under 100 μV/K in size, so the carriers' own conduction of heat would leave a poor thermoelectric.", "The remaining notes are on the crystal's structure and ground state.", "The ground state's bands, in r²SCAN, touch or overlap only slightly, and that functional can close a real gap."]}, "run_times": {"this_property": ["r²SCAN+SOC single point with band energies, 7 runs (10 atoms, 5×5×5 k-mesh): from 22 s (bands at 51 k-points) to 49 s (bands at 133 k-points) on 16 vCPUs (AMD EPYC), summing to 4.7 min.", "BoltzTraP2, band interpolation and Boltzmann transport (10 atoms, 10 bands, 828 irreducible k-points): 28 s on 4 vCPUs (AMD EPYC).", "BoltzTraP2, band interpolation and search for valleys (10 atoms, 10 bands, 828 irreducible k-points): 25 s on 4 vCPUs (AMD EPYC).", "Together these used 79 vCPU-minutes."]}}